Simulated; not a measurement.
{"formula": "Sn3Bi2Sb6", "space_group": "R-3m", "property": "barrier to an atom's migration", "of": {"atom": "Sb", "mechanism": "vacancy", "path": "the easiest"}, "method": {"name": "r²SCAN+rVV10 in a supercell, on paths from nudged elastic bands in the learned potential PET-OMat", "program": "The DFT code, with UPET 0.3.1 and ASE 3.30 for the paths", "known_error": "For vacancies in eight pure metals in our tests, plain r²SCAN missed measured barriers by 0.12 eV on average."}, "notes": ["The barrier is the least energy, above the lowest form of one isolated vacancy, at which the hops that were found join into an endless path. The energy to make the vacancy, its binding to other defects, and zero-point motion are left out.", "The potential's own figures and the size corrections come from structures that the learned potential PET-OMat relaxed and DFT didn't. The potential was trained on PBE.", "Only hops between Sb's own sites were tried, though in an alloy a path through another element's may be lower.", "Each energy has its own size correction, for the strain between the defect and its periodic copies, which the potential finds in a cell of 264 atoms.", "Within one search, any second potential only recalculates the energies, with no atom moved, and its figures aren't given here.", "An element's sites are numbered in the order in which the structure lists them.", "The search follows a limited number of forms and hops, and can miss a lower path.", "Fixed settings of the search for hops, unless a run says otherwise: BFGS relaxes the defect's forms to 0.015 eV/Å or for 150 steps, whichever comes first. Each hop is first relaxed halfway along, in up to 5 of the roomiest ways past the atoms in between. Only hops that may bear on a barrier, and a few more, get a band, by one of those ways. Another way gets one only if its middle lies below that band's top, so a lower way can be missed. A band starts with 5 to 9 images between its ends, and has springs of 1 eV/Å² and the improved tangent. FIRE moves it to 0.3 eV/Å or for 25 steps, and then, with its top image climbing and looser limits for the others, to 0.04 eV/Å or for 80 steps. A band that passes a resting place is split there. A top image that hasn't settled is then moved on its own, by BFGS. A hop is given up if its ends relax to other places, if over 0.12 eV/Å is left on its top image, or if an atom jumps over 2.2 Å between images. In a larger cell BFGS relaxes each form and saddle to 0.01 eV/Å or for 110 steps, with a saddle kept from moving along its unstable mode, or along its band if none is found. It counts as lost there if its fastest atom's distance to one of its 4 nearest neighbours changes by over 0.3 Å. Any band still running 120 minutes into the search is stopped, and so is any relaxation at 180 minutes.", "Fixed settings of the denser bands in PET-OMat: up to 12 hops that still have no saddle, and may decide the easiest path or the barrier that was asked for, get such bands from two starts, and keep the lower. Those have 7 to 35 images between their ends, whatever number the run has set, and springs of 5 eV/Å². FIRE moves them whole for up to 250 steps, and only then do their top images climb, by BFGS. They are given up 220 minutes into the search, and in this potential the search's other two limits on time are 180 minutes longer than usual.", "Fixed settings of DFT's correction of a hop: it takes up to 10 quasi-Newton steps, which start from the potential's force constants and move no atom over 0.2 Å. They end once the next is predicted to change the energy by under 0.02 eV, or 0.06 after the last that is allowed, and that change is added. A saddle whose first forces reach 0.15 eV/Å (rms) is also tested by a step off it, if any step is left.", "The values leave out spin–orbit coupling."], "values": {"barrier_eV": 0.68, "path_crosses_the_crystal": "in the ab plane", "hops_calculated_in_DFT": [{"between": "Sb3 and Sb1", "length_Å": 2.95, "saddle_above_the_lowest_form_eV": 0.68}], "energy_above_the_lowest_form_eV": {"Sb3": 0.0, "Sb1": 0.65}, "neighbours_of_the_moving_atom": {"at_the_limiting_saddle": "2 Sb at 2.94 Å and 3 Bi at 3.49 to 4.02 Å", "nearest_other_atom_there": "Sn at 3.77 Å", "nearest_Sb_there_had_they_not_moved": "3.02 Å", "nearest_Sb_when_it_is_on_its_lattice_site": "3 at 2.95 Å"}, "size_correction_in_the_barrier_eV": -0.01, "by_the_learned_potential_alone": {"barrier_eV": 0.49, "energies_along_the_limiting_hop_without_size_correction_eV": [0.0, 0.11, 0.22, 0.38, 0.48, 0.5, 0.49], "limiting_hop_bows_by_Å": 0.0}}, "structure": {"cell": {"a": 4.402, "c": 60.374}, "sites": [["Sn", "3a", 0, 0, 0], ["Sn", "6c", 0, 0, 0.2779], ["Bi", "6c", 0, 0, 0.1807], ["Sb", "6c", 0, 0, 0.0896], ["Sb", "6c", 0, 0, 0.3632], ["Sb", "6c", 0, 0, 0.4479]], "relaxed_in": "r²SCAN+rVV10", "starting_structure": "a calculated one, made by putting other elements into a structure from the Materials Project or the Crystallography Open Database and relaxing it with the learned potential PET-OMat"}, "ground_state": {"method": "r²SCAN+rVV10", "program": "dft", "energy_above_hull_meV_per_atom": 22, "magnetic_order": "none"}, "notes_on_the_results": {"notes": ["The supercell has 66 atoms and repeats every 8.8 Å, with the crystal's lattice held. The vacancy is neutral, since the crystal is a metal. PET-MAD was tried first, but didn't reach the saddle of a hop that might decide the barrier.", "As the potential relaxes it, without DFT, the vacancy is lowest at Sb3. It is 0.39 eV higher at Sb2 (1 atom of Sn has moved 2.9 Å) and 0.47 eV higher at Sb1.", "On the potential's vacancy and saddle, r²SCAN+rVV10 found forces of 0.07 eV/Å (rms). Relaxing them in r²SCAN+rVV10 moved atoms by up to 0.20 Å. That took 1 step for the vacancy and 1 step for the saddle.", "Of 11 candidate hops, the potential has a finished band for 10. With no correction for the cell's size, it has the limiting hop's top at 0.50 eV. The lowest hops that this calculation left to the potential are one from Sb3 to Sb3, of 4.40 Å along a, with its top at 1.22 eV; one from Sb2 to Sb2, of 4.42 Å, at 1.71 eV; one from Sb1 to Sb1, of 4.40 Å along a, at 1.73 eV. Those with no finished band include one from Sb2 to Sb2, of 4.40 Å along a, whose roughly relaxed middle lies at 2.27 eV.", "No barrier is given for all three directions, since the search in the learned potential failed to reach the saddle of a hop that may decide the barrier, and a second search, in PET-OMat, gave no sound path either."]}, "run_times": {"this_property": ["The learned potential PET-MAD, relaxations and nudged elastic bands for a vacancy's hops, then single points of the smaller cell in PET-OMat (65 atoms, at least 6 paths, minima and saddles relaxed again with 263 atoms): 15 min on 16 vCPUs (AMD EPYC).", "The learned potential PET-OMat, relaxations and nudged elastic bands for a vacancy's hops, then single points of the smaller cell in PET-MAD (65 atoms, at least 10 paths, minima and saddles relaxed again with 263 atoms): 35 min on 16 vCPUs (Intel Xeon).", "The learned potential PET-OMat, finite-difference Hessian to precondition DFT's steps, 3 runs (65 atoms): 30 to 31 s each on 4 vCPUs (AMD EPYC), summing to 92 s.", "r²SCAN+rVV10 single point, 6 runs (65 atoms, 30 k-points): 87 s to 7.0 min each on 16 vCPUs, summing to 20 min.", "Together these used 19 vCPU-hours."]}}